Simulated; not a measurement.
{"formula": "PtS2", "space_group": "R-3m", "property": "point defect", "of": {"defect": "N on S's site"}, "method": {"name": "HSE06 supercell at one k-point, with the atoms held where r²SCAN+rVV10 left them after a search in PBEsol, and corrected for its size", "program": "VASP 6.6.1, with our DFT code for the band gap and the permittivities, our DFT code for the step to the valence-band top, and pydefect 0.10.1 for the correction", "known_error": "Only two deep acceptors' levels were checked, which were 0.06 and 0.13 eV deeper than measured. Any check of this hybrid's levels against measurement, here or in the notes, used r²SCAN's step from the supercell's highest filled level to the valence-band top. None was repeated with the hybrid's own step, which is used here. That step is calculated in our DFT code, and is taken to be the same in VASP."}, "notes": ["Charges from +1 to −1 were calculated, in a supercell of 48 atoms whose images lie 10.2 Å apart. There, at one mean-value k-point, away from Γ, VASP relaxed eight defect structures with PBEsol, and then, with r²SCAN+rVV10, the best at each charge that the defect held. A relaxation stops, often at its first step in the second functional, once it is predicted to gain under 4 meV more in the first or 8 meV in the second, and that gain is counted. One that runs out of steps may have up to 50 meV left. The size correction (after Kumagai and Oba) uses a static permittivity of 4.1 to 13.3 by axis.", "Only the nearest neighbours are listed, so longer bonds may be left out.", "The remaining notes are on the crystal's structure and ground state.", "The gap in r²SCAN+rVV10 is typically 20 to 30% too narrow, by our tests."], "structure": {"cell": {"a": 3.523, "c": 18.561}, "sites": [["Pt", "3a", 0, 0, 0], ["S", "6c", 0, 0, 0.4005]], "relaxed_in": "r²SCAN+rVV10", "starting_structure": "a calculated one from the Alexandria database"}, "values": {"host_band_gap_eV": 2.07, "stable_charges": null, "transition_levels": [{"charges": "0/-1", "above_valence_band_eV": 1.6, "below_conduction_band_eV": 0.47}]}, "ground_state": {"method": "r²SCAN+rVV10", "program": "our DFT code", "energy_above_hull_meV_per_atom": 38, "magnetic_order": "none"}, "notes_on_the_results": {"notes": ["VASP then ran HSE06 on four of the defect's structures and on the perfect cell, with the atoms held. Those are the states that were stable in r²SCAN or might become so, and the hybrid hasn't tested any other charge. The valence-band top is the perfect cell's highest level, moved by HSE06's own step from its k-point to the true top, and the gap of 2.1 eV is HSE06's by our DFT code. These values leave out spin–orbit coupling, which widens the ground state's gap by 0.03 eV. The step from the perfect cell's highest filled level to the valence-band top is 0.16 eV, by two HSE06 runs in our DFT code on r²SCAN+rVV10's structures: the perfect supercell at its one k-point, and the crystal's own cell on a k-mesh. Having only one k-point shifts that level, usually downwards through the exact exchange, and counting the step from it cancels that error.", "The level (0/−1) lies 1.60 eV above the valence-band top and 0.47 eV below the conduction-band bottom. It isn't known whether the defect can turn positive.", "At a charge of −1, it has 3 Pt at 2.14 Å, where S had 3 Pt at 2.39 Å, and lies 0.4 Å off the site. At a charge of 0, with one unpaired electron and 78% of the atoms' spin on one N, it has 3 Pt at 2.08 Å, where S had 3 Pt at 2.39 Å, and lies 0.6 Å off the site.", "With two or more holes, this defect may have a lower structure than the search found, since the atoms around it can then bond or move in more ways than were tried. So the values that this is likeliest to change aren't given, and the others are for the structures that were found.", "The remaining notes are on the crystal's structure and ground state.", "The crystal lies 38 meV per atom above another structure of this formula, a measured one (COD 1541044) in space group P-3m1."]}, "run_times": {"this_property": ["Our DFT code, r²SCAN single point, 2 runs (3 atoms): 3 s (196 k-points) and 5 s (578 k-points) on 4 vCPUs (AMD EPYC).", "Our DFT code, r²SCAN single point with band energies, 3 runs (3 atoms, 196 k-points): from 3 s (bands at 100 k-points) to 5 s (bands at 70 k-points) on 4 vCPUs (AMD EPYC), summing to 11 s.", "Our DFT code, HSE06 single point with band energies (3 atoms, 196 k-points, bands at 6 k-points): 31 s on 16 vCPUs (AMD EPYC).", "Our DFT code, r²SCAN single point with band energies (3 atoms, 256 k-points, bands at 4 k-points): 5 s on 4 vCPUs (AMD EPYC).", "Our DFT code, r²SCAN DFPT Γ-point phonons, permittivity and Born charges with their ground state (3 atoms, 256 k-points, further k-points of its own for the field's response): 29 s on 4 vCPUs (AMD EPYC).", "pydefect, finite-size charge corrections, 14 runs: 2 to 3 s each on 4 vCPUs, summing to 34 s.", "Our DFT code, HSE06 single point of the perfect supercell for the step to the valence-band top (48 atoms, 1 k-point): 16 s on 16 vCPUs (Intel Xeon).", "Our DFT code, HSE06 single point with band edges for the step to the valence-band top (3 atoms, 256 k-points): 8 s on 16 vCPUs (Intel Xeon).", "Its runs, timed or not, include those on the perfect crystal, and the semilocal search for the defect's structures."]}}